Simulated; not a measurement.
{"formula": "La3Ag2Au9", "space_group": "Immm", "property": "orbital make-up of the electronic states", "method": {"name": "r²SCAN, with Löwdin's projections of the states", "program": "our DFT code", "known_error": "In our tests on 61 crystals, our DFT code and VASP agreed within 0.05 eV on a centre and 1 point on a share nine times in ten, but another choice of orbitals often changes a share by 10 to 60% of itself, and typically moves a centre by 0.1 eV, or by 0.3 for an early metal's d and 0.7 for a metal's p."}, "notes": ["Our DFT code projects the states on free atoms' orbitals, made orthogonal by Löwdin's method, and our own script averages over energy, so counts and shares are approximate.", "A shell's centre is the mean energy of the middle 80% of its filled states, over all its element's atoms, and its marks are the means around their 10% and 90% points. Its count includes its share of the bonds, so a formally empty shell has one too.", "Energies are from the Fermi level, and states are counted down to −12 eV, or −17 for La 5d. A shell may have gaps between its marks, so its centre is a mean and needn't be a level. Weight in a distant band can pull a mark far out, and the centre too.", "Densities of states are of both spins, and are converged to about 5%, except beside narrow peaks and in dips. Those at the Fermi level are averaged over about 0.1 eV, so beside a steep edge they take in its tail.", "The d shell of La is wide enough to take in part of the neighbours' states, so its weight in the filled states and at the Fermi level can be too high.", "The f shell of La is empty in the free atom, so its count is mixed in from other states, and its weight in the filled states and at the Fermi level depends much on the projection.", "These states are calculated without spin–orbit coupling, which would split Au 5d."], "caution": "Some of these results are doubtful; see the notes after them.", "structure": {"cell": {"a": 4.603, "b": 9.717, "c": 13.779}, "sites": [["La", "2a", 0, 0, 0], ["La", "4i", 0, 0, 0.2936], ["Ag", "4h", 0, 0.1818, 0.5], ["Au", "2d", 0.5, 0, 0.5], ["Au", "8l", 0, 0.2881, 0.1313], ["Au", "8l", 0, 0.361, 0.3395]], "relaxed_in": "r²SCAN", "starting_structure": "a calculated one from the Alexandria database"}, "values": {"filled_shells": {"La 5d": {"electrons_per_atom": 2.1, "centre_eV": -3.01, "lower_mark_eV": -6.3, "upper_mark_eV": -0.3}, "La 4f": {"electrons_per_atom": 0.2, "centre_eV": -2.47, "lower_mark_eV": -5.7, "upper_mark_eV": -0.2}, "Ag 4d": {"electrons_per_atom": 9.8, "centre_eV": -4.79, "lower_mark_eV": -6.2, "upper_mark_eV": -3.3}, "Au 5d": {"electrons_per_atom": 9.7, "centre_eV": -4.62, "lower_mark_eV": -6.1, "upper_mark_eV": -2.9}}, "states_at_the_fermi_level_per_eV_per_atom": 0.42, "mean_states_per_eV_per_atom_in_ranges_from_the_fermi_level": {"−1.5 to 0 eV": 0.33, "−0.3 to 0 eV": 0.37, "0 to 0.3 eV": 0.53, "0 to 1.5 eV": 1.03}, "shares_at_the_fermi_level_percent": {"La 5d": 40, "Au 5d": 9, "La 4f": 6, "Ag 4d": 1, "the rest": 43}, "states_at_the_fermi_level_per_eV_per_atom_of_its_element": {"La 5d": 0.8, "La 4f": 0.12, "Ag 4d": 0.038, "Au 5d": 0.062}}, "ground_state": {"method": "r²SCAN", "program": "our DFT code", "energy_above_hull_meV_per_atom": 45, "magnetic_order": "none"}, "notes_on_the_results": {"notes": ["Within 1.5 eV of the Fermi level the density of states, per eV and atom and averaged over about 0.1 eV, is highest (3.01) at +1.45 eV. Within 1.5 eV of the Fermi level it is lowest (0.30) at −1.30 eV.", "The rest of the states lies in shells that aren't named, such as most elements' outer s, or in no orbital, as between the atoms. At the Fermi level it is so large that the named shells are a poor description. Most metals' empty p shells aren't projected on, so their neighbours' counts and shares take in part of that weight."]}, "run_times": {"this_property": ["Our DFT code, r²SCAN single point with density of states (14 atoms, 9×9×9 k-mesh, 16×16×16 k-mesh for the density of states): 4.9 min on 16 vCPUs (Intel Xeon)."]}}